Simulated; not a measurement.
{"formula": "Na4AlV3O8", "space_group": "C2/m", "property": "effective masses", "method": {"name": "r²SCAN+U without spin–orbit coupling or phonons, as the bare bands' conductivity masses, averaged over each edge's carriers at 300 K", "program": "The DFT code and BoltzTraP2 26.3.1"}, "notes": ["A carrier's mass is the harmonic mean over directions.", "The distance to the next band is the least at one k-point, among the states within 0.1 eV of the edge.", "A density-of-states mass is that of one band with both spins which would hold as many carriers.", "The moments are held in their order, which a real crystal may have lost at 300 K. Another order, even of nearly the same energy, can halve or double a heavy mass.", "The calculated cell is nearly 4 copies of a smaller one. That folds the bands, so the next band can be the same one, brought from another wavevector.", "These masses can depend strongly on the U, and with the same U two codes differed by a quarter in one of our tests. Real carriers in such a crystal may hop as small polarons, which are left out.", "The remaining notes are on the crystal's structure and ground state.", "In our tests on oxides, the gap in r²SCAN with a U missed measured ones by 0.5 eV on average, and was about as often too wide as too narrow.", "r²SCAN+U can choose the wrong magnetic order, or give one to a crystal that really has none.", "With a U, an order of the d orbitals can distort a crystal far more than it really does."], "caution": "Some of these results are doubtful; see the notes after them.", "values": {"electron_mass_mₑ": 4.2, "electron_masses_by_direction_mₑ": {"at 5° from [10−1]": 2.9, "along b": 4.6, "at 26° from the normal to the ab plane": 6.5}, "electron_density_of_states_mass_mₑ": 2.5, "effective_density_of_conduction_states_at_300_K_per_cm3": 1e+20, "distance_to_the_next_conduction_band_of_its_spin_eV": 0.36, "distance_to_the_conduction_bottom_of_the_other_spin_eV": 0.18, "hole_mass_mₑ": 3.8, "hole_masses_by_direction_mₑ": {"at 4° from a": 2.3, "along b": 3.2, "at 4° from the normal to the ab plane": 22}, "hole_density_of_states_mass_mₑ": 3.8, "effective_density_of_valence_states_at_300_K_per_cm3": 1.9e+20, "distance_to_the_next_valence_band_of_its_spin_eV": 0.18, "distance_to_the_valence_top_of_the_other_spin_eV": 0.05}, "structure": {"cell": {"a": 10.405, "b": 5.917, "c": 6.331, "beta": 122.89}, "sites": [["Na", "2a", 0, 0, 0], ["Na", "2b", 0, 0.5, 0], ["Na", "4e", 0.25, 0.25, 0], ["Al", "2c", 0, 0, 0.5], ["V", "2d", 0, 0.5, 0.5], ["V", "4f", 0.25, 0.25, 0.5], ["O", "4i", 0.2254, 0, 0.6939], ["O", "4i", 0.264, 0, 0.2976], ["O", "8j", 0.0121, 0.2408, 0.3016]], "relaxed_in": "r²SCAN+U (U = 1 eV on V)", "starting_structure": "a calculated one from the Alexandria database"}, "ground_state": {"method": "r²SCAN+U", "program": "dft", "energy_above_hull_meV_per_atom": 20, "magnetic_order": "ferrimagnetic", "kind_of_order_is_decided_in_this_method": false}, "notes_on_the_results": {"notes": ["The gap of these bands, 1.13 eV, is well under HSE06's, 2.65, but HSE06 can overstate the gaps of such compounds, so either may be the nearer.", "The remaining notes are on the crystal's structure and ground state.", "The crystal's relaxation began in space group R-3m with 16 atoms in the primitive cell, and didn't keep that symmetry.", "The magnetic order is undecided, since the lowest states are too close to rank with confidence.", "The gap depends on the order: in r²SCAN+U and on the same k-points, another state, with opposed spins and no net moment, has a gap that is 0.08 eV wider."], "on_the_method": {"known_error": "We have no test on magnets or on bands as narrow as its electrons' and holes', whose masses depend strongly on the functional and the U, and whose real carriers often hop as small polarons."}}, "run_times": {"this_property": ["r²SCAN+U single point with band energies, 4 runs (16 atoms, 400 k-points, spin-polarised): from 25 s (bands at 95 k-points) to 78 s (bands at 299 k-points) on 16 vCPUs (Intel Xeon), summing to 3.6 min.", "BoltzTraP2, band interpolation and Boltzmann transport (16 atoms, 8 bands, 354 irreducible k-points): 6 s on 4 vCPUs (Intel Xeon).", "Together these used 58 vCPU-minutes."]}}